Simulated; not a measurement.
{"formula": "ZrRh", "space_group": "Cmcm", "property": "Bader charges", "method": {"name": "r²SCAN, with Bader's analysis of the density", "program": "our DFT code", "known_error": "In our tests on over 100 crystals, our DFT code's and VASP's mean charges of an element differed by 0.01 e in the median, and by about 0.3 e at most, in perchlorates, where our DFT code's match a calculation with all the electrons."}, "notes": ["Sites are numbered by element in the order of the structure's list, and are given only where an element's atoms differ by 0.05 e or more.", "A Bader charge is not an oxidation state: in a salt it's usually smaller, and in an alloy it also counts how the atoms share the space.", "Our own script averages the atoms' charges, and gives any maximum of the density on a bond between two like atoms of a non-metal or metalloid to those atoms.", "Electrons between the atoms, as in an electride, count as an atom's unless the density has a maximum there."], "values": {"mean_charges_e": {"Zr": 1.63, "Rh": -1.63}, "charges_of_unlike_sites_e": {"Rh1": -1.44, "Rh2": -1.82}, "mean_basin_volumes_Å3": {"Zr": 13.6, "Rh": 22.5}}, "structure": {"cell": {"a": 3.387, "b": 19.688, "c": 4.336}, "sites": [["Zr", "4c", 0, 0.0617, 0.25], ["Zr", "4c", 0, 0.8049, 0.25], ["Rh", "4c", 0, 0.4434, 0.25], ["Rh", "4c", 0, 0.6683, 0.25]], "relaxed_in": "r²SCAN", "starting_structure": "a calculated one from the Materials Project"}, "ground_state": {"method": "r²SCAN", "program": "our DFT code", "energy_above_hull_meV_per_atom": 0, "magnetic_order": "none"}, "run_times": {"this_property": ["Our DFT code, r²SCAN single point with Bader charges (8 atoms, 640 k-points): 30 s on 4 vCPUs (AMD EPYC)."]}}